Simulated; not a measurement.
{"formula": "Ba3InRu2O9", "space_group": "P6_3/mmc", "property": "vacancy", "of": {"defect": "Ba vacancy", "site": ["Ba", "4f", "1/3", "2/3", 0.0926], "charge": 0}, "method": {"name": "r²SCAN supercell, relaxed in a fixed cell", "program": "dft", "known_error": "In 25 pure metals the vacancy's energy was 0.3 eV from the measured one on average and up to 1.1 eV off, and five vacancies other than O's in compounds with a gap were 0.2 to 1.1 eV too low; no alloy or metallic compound was checked, and of magnetic compounds only two oxides, whose O vacancies were 0.3 and 0.9 eV too high."}, "notes": ["It is in an antiferromagnetic supercell of 90 atoms that repeats every 10.1 Å.", "In the compound the chemical potential of Ba is at most its element's, and wherever it is lower, the vacancy costs less by as much.", "Only the neutral defect was calculated, though in a crystal with a gap a charged one may cost less.", "An element's sites are numbered in the order in which the structure lists them.", "The remaining notes are on the crystal's structure and ground state.", "r²SCAN can choose the wrong magnetic order, or give one to a crystal that really has none."], "caution": "The crystal's structure or ground state is in some doubt; see the notes after the results.", "values": {"formation_energy_with_its_atom_put_in_its_element_eV": 6.58, "the_same_with_no_atom_moved_eV": 8.04, "element_as": "bcc Ba (space group Im-3m)", "change_of_net_moment_muB": 2.0}, "structure": {"cell": {"a": 5.855, "c": 14.258}, "sites": [["Ba", "2b", 0, 0, 0.25], ["Ba", "4f", "1/3", "2/3", 0.0926], ["In", "2a", 0, 0, 0], ["Ru", "4f", "1/3", "2/3", 0.6603], ["O", "6h", 0.5117, 0.0234, 0.25], ["O", "12k", 0.1721, 0.3442, 0.5865]], "relaxed_in": "r²SCAN", "starting_structure": "a measured one from the Crystallography Open Database"}, "ground_state": {"method": "r²SCAN", "program": "dft", "energy_above_hull_meV_per_atom": 0, "magnetic_order": "antiferromagnetic"}, "notes_on_the_results": {"notes": ["Of the sites that DFT relaxed, the cheapest is Ba2.", "Relaxing moves the nearest atoms: 12 O by 0.12 Å outwards on average.", "The crystal's gap in r²SCAN is 0.64 eV, and the vacancy leaves 2.0 empty states in it, about 0.5 eV above the valence band. Further empty levels lie down to about 0.2 eV under the conduction band.", "A learned potential (PET-OMat) gave DFT its first guesses, and found no other low minimum by pushing the atoms around this vacancy. Eight further starting structures for DFT had a new bond between two of the vacancy's anions. One of those gave the lowest form, though those anions moved apart again. Also relaxed: Ba2 from a starting structure with bonded anions, 0.03 eV higher (its largest move is O's 0.15 Å); Ba1 from a starting structure with bonded anions, 0.04 eV higher (its largest move is O's 0.16 Å); Ba1 from its first guess, 0.15 eV higher (its largest move is O's 0.16 Å and its highest filled level lies about 0.2 eV above the valence band); Ba2 from its first guess, 0.16 eV higher; Ba1 from a starting structure with bonded anions, 3.91 eV higher; Ba2 from a starting structure with bonded anions, 4.16 eV higher.", "The remaining notes are on the crystal's structure and ground state.", "Without a U, the gap in r²SCAN of a compound with moments on an open d shell can be several times too narrow.", "The ground state leaves out spin–orbit coupling, which is strong on Ru, and can change or remove the moments, and with them the order and any gap."]}, "run_times": {"this_property": ["The learned potential PET-OMat, relaxations of a supercell with a vacancy (89 atoms, 2 defect positions): 86 s on 16 vCPUs (Intel Xeon).", "r²SCAN relaxation in a fixed cell, 11 runs (18 k-points, spin-polarised): from 3.3 min (89 atoms, 13 steps) to 14 min (89 atoms, 15 steps) on 16 vCPUs (Intel Xeon), summing to 85 min.", "r²SCAN single point, 9 runs (89 atoms, spin-polarised): from 74 s (18 k-points) to 12 min (48 k-points) on 16 vCPUs (Intel Xeon), summing to 43 min.", "r²SCAN single point, 2 runs (30 atoms, spin-polarised): 45 s (54 k-points) and 98 s (144 k-points) on 4 vCPUs (Intel Xeon 6975P-C).", "Together these used 35 vCPU-hours.", "Its runs, timed or not, include those on the perfect crystal, but not any shared ones behind its element's energy."]}}